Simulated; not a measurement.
{"material": "Sb(0001) on Sr-ended SrVO₃(001) (cubic perovskite structure)", "family": "metal films on metallic oxides", "design": {"metal": "Sb(0001)", "substrate": "SrVO3(001):Sr"}, "interface": "Sb(0001) on Sr-ended SrVO₃(001) (cubic perovskite structure)", "metal_structure": "α-arsenic", "model": "A clean film on a clean face, at 0 K. It is strained to a common cell with at least six of its atoms to a layer, and never to a smaller one or a multiple of that, even where the two lattices match, so it usually meets the face at many different sites. The work of adhesion is the work to part them, or twice the metal's surface energy if that is less. The contact angle follows from it by the Young–Dupré equation.", "method": "r²SCAN+rVV10 with PAW, in the DFT code. The learned potential PET-MAD searched for the face's reconstruction and the film's placing, and DFT relaxed the lowest that it found, with the ceramic's lower half held and the film's outer layers rigid. There is no dipole correction. Each material's crystal, the ceramic's surface energy and the metal's were calculated once beforehand, and aren't among this design's timed runs. The crystals are from the DFT code, and a surface energy whose method isn't given above is from the DFT code.", "check_against_measurements": {"summary": "No measurement of wetting was found for these crystals, so the values are unchecked. On insulating oxides and halides, the same method's changes were 0.73 J/m² off, against 0.84 for predicting none.", "properties": {}}, "known_limit": "There is no Hubbard U, and no spin unless the metal is a magnet, so the oxide's metal ions at the cut face may be poorly described.", "warnings": ["This face's ending names its highest atoms, or an ionic crystal's highest cation, which needn't make up its whole outer plane."], "work_of_adhesion_J_per_m2": 0.6, "work_to_part_J_per_m2": 0.68, "work_to_part_before_sides_relax_J_per_m2": 0.83, "work_to_part_by_PET_MAD_J_per_m2": 0.51, "given_back_as_sides_relax_J_per_m2": {"film": 0.02, "ceramic": 0.14}, "contact_angle_degrees": 0, "metal_surface_energy_J_per_m2": 0.3, "ceramic_surface_energy_mean_of_both_faces_J_per_m2": 1.51, "first_layer_above_highest_ceramic_atom_angstrom": 3.29, "first_layer_to_nearest_ceramic_atom": {"Sb–Sr": {"least_angstrom": 3.41, "mean_angstrom": 3.52, "film_atoms": 6, "film_atoms_near_the_least": 6, "near_means_within_angstrom": 0.35}, "Sb–O": {"least_angstrom": 3.76, "mean_angstrom": 3.97, "film_atoms": 6, "film_atoms_near_the_least": 5, "near_means_within_angstrom": 0.35}, "Sb–V": {"least_angstrom": 5.41, "mean_angstrom": 5.58, "film_atoms": 6, "film_atoms_near_the_least": 5, "near_means_within_angstrom": 0.35}}, "in_the_top_angstrom_of_a_cell_of_the_bare_face": "1 O and 1 Sr", "area_angstrom2": 102.0, "film_principal_strains": [0.0676, -0.018], "angle_as_laid_between_film_shortest_in_plane_bond_and_face_shortest_repeat_degrees": 0.0, "k_mesh": [3, 2, 1], "crystals": ["SrVO₃ is indexed in Pm-3m, with a = 3.818 Å, as DFT relaxed it. It started from the Crystallography Open Database's entry 1512117, which PET-MAD relaxed first.", "Sb is indexed in R-3m, with a = 4.328 Å, c = 11.344 Å, as DFT relaxed it. It started from the Crystallography Open Database's entry 9009655, which PET-MAD relaxed first."], "structure_relaxed_by_PET_MAD": {"cell_angstrom": [[3.818, 7.636, 0.0], [-11.453, 3.818, 0.0], [0.0, 0.0, 32.933]], "elements": ["Sr", "Sr", "Sr", "Sr", "Sr", "Sr", "Sr", "O", "O", "O", "O", "O", "O", "O", "V", "V", "V", "V", "V", "V", "V", "O", "O", "O", "O", "O", "O", "O", "O", "O", "O", "O", "O", "O", "O", "Sr", "Sr", "Sr", "Sr", "Sr", "Sr", "Sr", "O", "O", "O", "O", "O", "O", "O", "V", "V", "V", "V", "V", "V", "V", "O", "O", "O", "O", "O", "O", "O", "O", "O", "O", "O", "O", "O", "O", "Sr", "Sr", "Sr", "Sr", "Sr", "Sr", "Sr", "O", "O", "O", "O", "O", "O", "O", "V", "V", "V", "V", "V", "V", "V", "O", "O", "O", "O", "O", "O", "O", "O", "O", "O", "O", "O", "O", "O", "Sb", "Sb", "Sb", "Sb", "Sb", "Sb", "Sb", "Sb", "Sb", "Sb", "Sb", "Sb", "Sb", "Sb", "Sb", "Sb", "Sb", "Sb", "Sb", "Sb", "Sb", "Sb", "Sb", "Sb", "Sb", "Sb", "Sb", "Sb", "Sb", "Sb", "Sb", "Sb", "Sb", "Sb", "Sb", "Sb"], "positions_angstrom": [[-7.641, 3.818, 15.013], [-7.639, 7.635, 14.983], [-3.819, 3.819, 15.006], [-3.815, 7.634, 14.984], [-7.636, 11.452, 15.012], [-0.004, 3.817, 14.985], [0.0, 7.632, 15.008], [-1.907, 9.536, 15.015], [-5.73, 5.737, 15.013], [-1.906, 1.917, 15.013], [-1.909, 5.724, 15.011], [-5.724, 9.525, 15.013], [-9.548, 5.743, 15.013], [1.916, 5.714, 15.013], [-1.908, 9.546, 13.185], [-5.729, 5.726, 13.182], [-1.91, 1.909, 13.183], [-1.91, 5.727, 13.18], [-5.727, 9.545, 13.183], [-9.547, 5.726, 13.181], [1.908, 5.728, 13.182], [-3.816, 9.549, 13.15], [-7.636, 5.72, 13.147], [-3.817, 1.908, 13.152], [-3.818, 5.724, 13.146], [-7.634, 9.55, 13.148], [0.0, 1.904, 13.147], [0.002, 5.73, 13.148], [-5.725, 3.817, 13.157], [-5.728, 7.634, 13.134], [-1.908, 3.818, 13.142], [-1.91, 7.635, 13.145], [-9.544, 3.818, 13.163], [-9.544, 7.636, 13.134], [1.907, 7.635, 13.157], [-7.636, 3.817, 11.207], [-7.636, 7.636, 11.204], [-3.818, 3.817, 11.206], [-3.819, 7.636, 11.204], [-0.001, 0.0, 11.206], [-0.0, 3.818, 11.204], [-0.001, 7.636, 11.206], [-5.726, 1.911, 11.236], [-5.728, 5.722, 11.235], [-1.91, 1.906, 11.236], [-1.907, 5.726, 11.234], [-5.725, 9.549, 11.236], [-9.545, 5.721, 11.236], [1.91, 5.731, 11.235], [-5.727, 1.909, 9.314], [-5.727, 5.727, 9.314], [-1.909, 1.909, 9.314], [-1.909, 5.727, 9.314], [-5.727, 9.545, 9.314], [-9.545, 5.727, 9.314], [1.909, 5.727, 9.314], [-3.818, 9.545, 9.314], [-7.636, 5.727, 9.314], [-3.818, 1.909, 9.314], [-3.818, 5.727, 9.314], [-7.636, 9.545, 9.314], [-0.0, 1.909, 9.314], [0.0, 5.727, 9.314], [-5.727, 3.818, 9.314], [-5.727, 7.636, 9.314], [-1.909, 3.818, 9.314], [-1.909, 7.636, 9.314], [-9.545, 3.818, 9.314], [1.909, 3.818, 9.314], [1.909, 7.636, 9.314], [-7.633, 3.817, 7.322], [-7.633, 7.635, 7.322], [-3.815, 3.817, 7.322], [-3.815, 7.635, 7.322], [-11.451, 3.817, 7.322], [0.003, 3.817, 7.322], [0.003, 7.635, 7.322], [-1.907, 9.542, 7.396], [-5.725, 5.724, 7.396], [-1.907, 1.906, 7.396], [-1.907, 5.724, 7.396], [-5.725, 9.542, 7.396], [-9.543, 5.724, 7.396], [1.91, 5.724, 7.396], [-5.725, 1.912, 5.61], [-5.725, 5.73, 5.61], [-1.907, 1.912, 5.61], [-1.907, 5.73, 5.61], [-5.725, 9.548, 5.61], [-9.542, 5.73, 5.61], [1.911, 5.73, 5.61], [-3.812, 9.548, 5.5], [-7.63, 5.73, 5.5], [-3.812, 1.912, 5.5], [-3.812, 5.73, 5.5], [-7.63, 9.548, 5.5], [0.006, 1.912, 5.5], [0.006, 5.73, 5.5], [-5.715, 3.811, 5.5], [-5.715, 7.629, 5.5], [-1.897, 3.811, 5.5], [-1.897, 7.629, 5.5], [-9.533, 3.811, 5.5], [-9.533, 7.629, 5.5], [1.92, 7.629, 5.5], [-3.166, 7.605, 18.461], [-1.255, 11.404, 18.42], [-5.697, 11.39, 18.395], [-10.156, 11.404, 18.422], [-3.811, 15.247, 18.483], [-8.259, 15.245, 18.455], [-5.445, 8.891, 19.889], [-3.557, 12.705, 19.867], [-7.99, 12.707, 19.857], [-0.986, 8.888, 19.873], [-6.098, 16.526, 19.893], [0.892, 12.705, 19.879], [-0.637, 6.302, 22.142], [1.272, 10.119, 22.142], [-3.182, 10.119, 22.142], [-7.636, 10.119, 22.142], [-1.273, 13.937, 22.142], [-5.727, 13.937, 22.142], [-2.97, 7.574, 23.652], [-1.061, 11.392, 23.652], [-5.515, 11.392, 23.652], [-9.969, 11.392, 23.652], [-3.606, 15.21, 23.652], [-8.06, 15.21, 23.652], [-5.303, 8.847, 25.923], [-3.394, 12.665, 25.923], [-7.848, 12.665, 25.923], [-0.849, 8.847, 25.923], [-5.939, 16.482, 25.923], [1.06, 12.665, 25.923], [-0.637, 6.302, 27.433], [1.272, 10.119, 27.433], [-3.182, 10.119, 27.433], [-7.636, 10.119, 27.433], [-1.273, 13.937, 27.433], [-5.727, 13.937, 27.433]]}, "structure_relaxed_by_DFT": {"cell_angstrom": [[3.818, 7.636, 0.0], [-11.453, 3.818, 0.0], [0.0, 0.0, 32.933]], "elements": ["Sr", "Sr", "Sr", "Sr", "Sr", "Sr", "Sr", "O", "O", "O", "O", "O", "O", "O", "V", "V", "V", "V", "V", "V", "V", "O", "O", "O", "O", "O", "O", "O", "O", "O", "O", "O", "O", "O", "O", "Sr", "Sr", "Sr", "Sr", "Sr", "Sr", "Sr", "O", "O", "O", "O", "O", "O", "O", "V", "V", "V", "V", "V", "V", "V", "O", "O", "O", "O", "O", "O", "O", "O", "O", "O", "O", "O", "O", "O", "Sr", "Sr", "Sr", "Sr", "Sr", "Sr", "Sr", "O", "O", "O", "O", "O", "O", "O", "V", "V", "V", "V", "V", "V", "V", "O", "O", "O", "O", "O", "O", "O", "O", "O", "O", "O", "O", "O", "O", "Sb", "Sb", "Sb", "Sb", "Sb", "Sb", "Sb", "Sb", "Sb", "Sb", "Sb", "Sb", "Sb", "Sb", "Sb", "Sb", "Sb", "Sb", "Sb", "Sb", "Sb", "Sb", "Sb", "Sb", "Sb", "Sb", "Sb", "Sb", "Sb", "Sb", "Sb", "Sb", "Sb", "Sb", "Sb", "Sb"], "positions_angstrom": [[-7.634, 3.822, 15.007], [-7.634, 7.636, 14.926], [-3.808, 3.823, 14.974], [-3.825, 7.633, 14.94], [-7.641, 11.455, 15.007], [0.011, 3.822, 14.94], [-0.009, 7.634, 14.974], [-1.911, 9.535, 14.987], [-5.731, 5.737, 14.984], [-1.91, 1.918, 14.988], [-1.906, 5.726, 14.983], [-5.725, 9.523, 14.984], [-9.548, 5.744, 14.987], [1.916, 5.712, 14.982], [-1.909, 9.548, 13.167], [-5.728, 5.722, 13.161], [-1.909, 1.908, 13.167], [-1.908, 5.727, 13.16], [-5.726, 9.551, 13.165], [-9.545, 5.722, 13.164], [1.912, 5.732, 13.161], [-3.818, 9.552, 13.128], [-7.637, 5.717, 13.126], [-3.818, 1.91, 13.131], [-3.818, 5.723, 13.125], [-7.634, 9.555, 13.124], [-0.0, 1.902, 13.129], [0.002, 5.732, 13.124], [-5.724, 3.817, 13.136], [-5.728, 7.634, 13.109], [-1.904, 3.818, 13.12], [-1.912, 7.636, 13.121], [-9.545, 3.818, 13.145], [-9.542, 7.636, 13.109], [1.907, 7.637, 13.138], [-7.635, 3.817, 11.202], [-7.635, 7.636, 11.198], [-3.816, 3.816, 11.2], [-3.819, 7.637, 11.199], [-0.0, 0.001, 11.202], [0.001, 3.817, 11.198], [-0.001, 7.638, 11.2], [-5.726, 1.912, 11.227], [-5.728, 5.72, 11.225], [-1.909, 1.906, 11.228], [-1.908, 5.727, 11.225], [-5.726, 9.552, 11.226], [-9.546, 5.719, 11.227], [1.91, 5.733, 11.225], [-5.727, 1.909, 9.314], [-5.727, 5.727, 9.314], [-1.909, 1.909, 9.314], [-1.909, 5.727, 9.314], [-5.727, 9.545, 9.314], [-9.545, 5.727, 9.314], [1.909, 5.727, 9.314], [-3.818, 9.545, 9.314], [-7.636, 5.727, 9.314], [-3.818, 1.909, 9.314], [-3.818, 5.727, 9.314], [-7.636, 9.545, 9.314], [0.0, 1.909, 9.314], [0.0, 5.727, 9.314], [-5.727, 3.818, 9.314], [-5.727, 7.636, 9.314], [-1.909, 3.818, 9.314], [-1.909, 7.636, 9.314], [-9.545, 3.818, 9.314], [1.909, 3.818, 9.314], [1.909, 7.636, 9.314], [-7.633, 3.817, 7.322], [-7.633, 7.635, 7.322], [-3.815, 3.817, 7.322], [-3.815, 7.635, 7.322], [-11.451, 3.817, 7.322], [0.003, 3.817, 7.322], [0.003, 7.635, 7.322], [-1.907, 9.542, 7.396], [-5.725, 5.724, 7.396], [-1.907, 1.906, 7.396], [-1.907, 5.724, 7.396], [-5.725, 9.542, 7.396], [-9.543, 5.724, 7.396], [1.91, 5.724, 7.396], [-5.725, 1.912, 5.61], [-5.725, 5.73, 5.61], [-1.907, 1.912, 5.61], [-1.907, 5.73, 5.61], [-5.725, 9.548, 5.61], [-9.542, 5.73, 5.61], [1.911, 5.73, 5.61], [-3.812, 9.548, 5.5], [-7.63, 5.73, 5.5], [-3.812, 1.912, 5.5], [-3.812, 5.73, 5.5], [-7.63, 9.548, 5.5], [0.006, 1.912, 5.5], [0.006, 5.73, 5.5], [-5.715, 3.811, 5.5], [-5.715, 7.629, 5.5], [-1.897, 3.811, 5.5], [-1.897, 7.629, 5.5], [-9.533, 3.811, 5.5], [-9.533, 7.629, 5.5], [1.92, 7.629, 5.5], [-3.177, 7.61, 18.326], [-1.266, 11.413, 18.276], [-5.705, 11.394, 18.248], [-10.166, 11.405, 18.279], [-3.824, 15.265, 18.341], [-8.279, 15.258, 18.32], [-5.47, 8.92, 19.738], [-3.584, 12.728, 19.706], [-8.014, 12.728, 19.692], [-1.004, 8.914, 19.716], [-6.13, 16.555, 19.75], [0.857, 12.73, 19.739], [-0.625, 6.301, 21.93], [1.284, 10.119, 21.93], [-3.17, 10.119, 21.93], [-7.624, 10.119, 21.93], [-1.261, 13.936, 21.93], [-5.716, 13.936, 21.93], [-2.958, 7.573, 23.441], [-1.049, 11.391, 23.441], [-5.503, 11.391, 23.441], [-9.958, 11.391, 23.441], [-3.594, 15.209, 23.441], [-8.049, 15.209, 23.441], [-5.291, 8.846, 25.712], [-3.382, 12.664, 25.712], [-7.836, 12.664, 25.712], [-0.837, 8.846, 25.712], [-5.928, 16.482, 25.712], [1.072, 12.664, 25.712], [-0.625, 6.301, 27.222], [1.284, 10.119, 27.222], [-3.17, 10.119, 27.222], [-7.624, 10.119, 27.222], [-1.261, 13.936, 27.222], [-5.716, 13.936, 27.222]]}, "work_of_adhesion_is_capped": "The calculated work to part is larger than the metal's own work of cohesion, so the work of adhesion is the latter. The work to part is the interface's, and a margin of under about 0.1 J/m² doesn't settle which would break first.", "run_times": ["search of a film's placings with PET-MAD (141 atoms): 96 s on 16 vCPUs (Intel Xeon).", "r²SCAN+rVV10 relaxation of a slab, 5 runs (36 to 141 atoms): 45 to 284 s each on 16 vCPUs (AMD EPYC).", "r²SCAN+rVV10 relaxation of a joined cell (141 atoms): 807 s on 16 vCPUs (Intel Xeon).", "r²SCAN+rVV10 relaxation of a bare slab, 2 runs (105 atoms): 122 to 453 s each on 16 vCPUs (AMD EPYC, Intel Xeon).", "r²SCAN+rVV10 relaxation of a bare film in the DFT code, 2 runs (36 atoms): 36 to 48 s each on 16 vCPUs (AMD EPYC)."]}